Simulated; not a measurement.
{"formula": "Rb2BeMnS4", "space_group": "Fddd", "property": "relaxed structure and formation energy", "method": {"name": "r²SCAN+rVV10", "program": "dft"}, "notes": ["A learned potential took the relaxation's first steps, and DFT finished it. No distortion of lower symmetry was looked for, except any that an order of spins or orbitals brings, so the crystal may be unstable against one.", "The hull is built from a list of measured and predicted phases of these elements, in the same method. Most of those were relaxed by a learned potential and then loosely by DFT, which in a few left the potential's cell as it was.", "In our tests the cohesive energies of 22 transition metals missed by 0.4 eV per atom on average, and a compound carries its elements' errors in proportion.", "Our list of phases has no other structure of this formula, so none was compared.", "Its gap is called direct or indirect in the zone of the magnetic cell, which is twice as large as the crystal's primitive cell and folds its bands.", "Without a U, the gap in r²SCAN+rVV10 of a compound with moments on an open d shell can be several times too narrow.", "r²SCAN+rVV10 can choose the wrong magnetic order, or give one to a crystal that really has none."], "values": {"formation_energy_eV_per_atom": -1.133, "energy_above_hull_meV_per_atom": 68, "cohesive_energy_eV_per_atom": 3.8, "band_gap_eV": 0.72, "gap_is_direct": true, "least_direct_gap_eV": 0.72, "density_g_per_cm3": 2.95, "volume_Å3_per_atom": 25.52, "magnetic_order": "antiferromagnetic", "kind_of_order_is_decided_in_this_method": true, "net_moment_μB_per_formula_unit": 0.0, "dimensions_of_bonding": 3, "is_polar": false, "nearest_neighbours_Å": {"Be–S": 2.1, "Mn–S": 2.18, "Rb–S": 3.44}, "neighbours": {"Rb": "8 S (4 at 3.44, 2 at 3.47 and 2 at 3.54 Å)", "Be": "4 S at 2.10 Å [BeS₄ tetrahedron, angles 101 to 114°]", "Mn": "4 S at 2.18 Å [MnS₄ tetrahedron, angles 96 to 117°]", "S": "1 Be at 2.10 Å, 1 Mn at 2.18 Å and 4 Rb (2 at 3.44, 1 at 3.47 and 1 at 3.54 Å)"}, "shortest_distances_of_other_pairs_Å": {"Be–Mn": 2.81, "Rb–Be": 3.83, "Rb–Mn": 3.83}, "lowest_mixture_of_other_formulas": [{"formula": "Rb2Mn3S4", "space_group": "Ibam", "share_of_atoms": 0.375, "formation_energy_eV_per_atom": -1.315, "structure_is_from": "the Materials Project"}, {"formula": "Rb2S3", "space_group": "Cmc2_1", "share_of_atoms": 0.312, "formation_energy_eV_per_atom": -0.976, "structure_is_from": "the Materials Project"}, {"formula": "Rb2Be3S4", "space_group": "Ibam", "share_of_atoms": 0.188, "formation_energy_eV_per_atom": -1.324, "structure_is_by_analogy": true}, {"formula": "BeS", "space_group": "F-43m", "share_of_atoms": 0.125, "formation_energy_eV_per_atom": -1.237, "structure_is_from": "the Materials Project"}], "energy_above_that_mixture_meV_per_atom": 68}, "structure": {"origin_choice": 2, "cell": {"a": 5.614, "b": 12.581, "c": 23.128}, "sites": [["Rb", "16g", 0.125, 0.125, 0.3023], ["Be", "8a", 0.125, 0.125, 0.125], ["Mn", "8b", 0.125, 0.125, 0.625], ["S", "32h", 0.1142, 0.2844, 0.4246]], "relaxed_in": "r²SCAN+rVV10", "before_relaxation": {"source": "a calculated one from the Alexandria database", "space_group": "Fddd", "origin_choice": 2, "cell": {"a": 5.615, "b": 13.169, "c": 23.707}, "sites": [["Rb", "16g", 0.125, 0.125, 0.3029], ["Be", "8a", 0.125, 0.125, 0.125], ["Mn", "8b", 0.125, 0.125, 0.625], ["S", "32h", 0.1137, 0.2867, 0.4232]]}}, "notes_on_the_results": {"notes": ["Through its 4 S, Be shares edges with 2 Mn. Through its 4 S, Mn shares edges with 2 Be. That count leaves out Rb.", "The formation energy is relative to bcc Rb, hcp Be, antiferromagnetic δ-Mn (lower in r²SCAN+rVV10 than its usual form) and orthorhombic S₈."], "on_the_method": {"known_error": "On compounds with a large volume per atom in our tests, it missed measured formation enthalpies by 0.06 eV per atom and volumes by 1.7% on average. Its competing phases and elements may have used any of our builds. Put on one zero, their energies agreed within 0.13 meV per atom in nine of ten, but about one magnetic run in fifty ended in another state."}}, "run_times": {"relaxation_and_ground_state": ["The learned potential PET-OMat, first guess at the structure, which DFT may not use (16 atoms): 8 s on 4 vCPUs (Intel Xeon).", "r²SCAN+rVV10 single point, 3 runs (16 atoms): from 12 s (48 k-points, light settings) to 22 s (40 k-points, spin-polarised, light settings) on 4 vCPUs (Intel Xeon), summing to 49 s.", "r²SCAN+rVV10 single point, 8 runs (spin-polarised): from 5 s (16 atoms, 48 k-points, light settings) to 37 s (32 atoms, 60 k-points) on 16 vCPUs, summing to 1.7 min.", "r²SCAN+rVV10 relaxation, 2 runs (spin-polarised): 24 s (16 atoms, 160 k-points, 6 steps) and 39 s (32 atoms, 30 k-points, 4 steps) on 16 vCPUs (Intel Xeon).", "r²SCAN+rVV10 single point with band energies, 3 runs (32 atoms, 60 k-points, spin-polarised): from 26 s (bands at 15 k-points) to 84 s (bands at 22 k-points) on 16 vCPUs, summing to 2.6 min.", "Together these used 90 vCPU-minutes."]}}